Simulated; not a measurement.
{"formula": "Co4B6O13", "space_group": "I-43m", "property": "Bader charges", "method": {"name": "r²SCAN+U (U = 2.3 eV on Co), with Bader's analysis of the density", "program": "our DFT code", "known_error": "In our tests on over 100 crystals, our DFT code's and VASP's mean charges of an element differed by 0.01 e in the median, and by about 0.3 e at most, in perchlorates, where our DFT code's match a calculation with all the electrons."}, "notes": ["Sites are numbered by element in the order of the structure's list, and are given only where an element's atoms differ by 0.05 e or more.", "A Bader charge is not an oxidation state: in a salt it's usually smaller, and in an alloy it also counts how the atoms share the space.", "Our own script averages the atoms' charges, and gives any maximum of the density on a bond between two like atoms of a non-metal or metalloid to those atoms.", "The remaining notes are on the crystal's structure and ground state.", "In our tests on oxides, the gap in r²SCAN with a U missed measured ones by 0.5 eV on average, and was about as often too wide as too narrow.", "r²SCAN+U can choose the wrong magnetic order, or give one to a crystal that really has none."], "structure": {"cell": {"a": 7.488}, "sites": [["Co", "8c", 0.1536, 0.1536, 0.1536], ["B", "12d", 0.25, 0.5, 0], ["O", "2a", 0, 0, 0], ["O", "24g", 0.1408, 0.1408, 0.4171]], "relaxed_in": "r²SCAN+U (U = 2.3 eV on Co)", "starting_structure": "a measured one from the Crystallography Open Database"}, "values": {"mean_charges_e": {"Co": 1.39, "B": 2.44, "O": -1.56}, "charges_of_unlike_sites_e": {"O1": -1.33, "O2": -1.58}, "mean_basin_volumes_Å3": {"Co": 11.1, "B": 1.2, "O": 12.2}}, "ground_state": {"method": "r²SCAN+U", "program": "our DFT code", "energy_above_hull_meV_per_atom": 0, "magnetic_order": "antiferromagnetic"}, "run_times": {"this_property": ["Our DFT code, r²SCAN+U single point with Bader charges (23 atoms, 6×6×6 k-mesh, spin-polarised): 49 s on 16 vCPUs (AMD EPYC)."]}}